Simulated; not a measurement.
{"material": "amorphous Si₀.₆In₀.₄O₁.₈ on 4H-SiC", "family": "amorphous insulators on GaN and silicon carbide", "design": {"channel": "4H-SiC", "host": "Si", "guest": "In", "share": 0.4, "nitrogen": 0}, "what": "one cell of amorphous Si₀.₆In₀.₄O₁.₈", "formula": "In16O72Si24", "method": "Quenched from the melt with the learned potential PET-MAD, which also gave the vibrations, and relaxed with its cell in r²SCAN (our DFT code). The gap with vibrations is from one snapshot, so its difference from the gap at rest is noisy. A gap is at Γ. It passes over one filled level for every 20 anions, and up to as many empty ones that are spread over fewer than ten atoms. The optical permittivity is from r²SCAN in VASP.", "check_against_measurements": {"summary": "Barriers for holes were compared with 18 photoemission values from three groups, mostly of simple oxides on GaN. A change of insulator within one group's values was 0.63 eV off, against 1.03 eV for predicting no change, but among the metal oxides alone it was hardly better than predicting no change. Barriers for electrons failed the same check (1.6 eV off, no better than no change), and oxynitrides, the interface's own dipole and the other properties are unchecked.", "properties": {"barrier for holes": {"bar": "missed, with an error in a change of 0.63 eV, where 0.5 was allowed and predicting no change gives 1.03", "least_change_taken_as_resolved": "0.65 eV"}}, "failed": {"barrier for electrons": "an error in a change of 1.63 eV, against a bar of 0.50 and 1.60 for predicting no change"}}, "known_limit": "Against 12 measured cases on GaN and SiC, ten of this method's conduction edges were within about 0.8 eV, as often high as low. MgO's was about 3 eV too low, and that of an oxide of Al and Ti 1.5 eV too high. So a change in the barrier for electrons between insulators was no better than predicting none.", "caveats": ["By our own rule, a cell is partly crystallised if its cations' strongest Bragg peak is over half a perfect crystal's. Glassy ones have 0.15 to 0.4 of it, and some lie between.", "The hybrid's gaps of these glasses can miss those of real films by about 2 eV either way. Silica's is 9.9 eV against a measured 8.9 (Afanas'ev and Stesmans, 2000), and MgO's barriers on GaN are 2.3 eV for holes and 0.1 for electrons, against a measured 1.2 and 2.8 (Supardan and colleagues, 2019)."], "quench_ps": 14.1, "partly_crystallised": false, "density_g_cm3": 3.693, "optical_permittivity_zz": 2.665, "gap_ev": {"r2scan": 2.907, "hse06": 4.045, "dielectric_dependent_pbe0": 6.069, "dielectric_dependent_pbe0_with_vibrations": 5.766}, "cations": {"In": {"anions_around": 5.062, "median_bond_angstrom": 2.14}, "Si": {"anions_around": 4.0, "median_bond_angstrom": 1.624}}, "largest_force_left_ev_angstrom": 0.038, "structure_from_learned_potential": {"lattice_angstrom": [[11.834, 0.0, 0.0], [0.0, 11.834, 0.0], [0.0, 0.0, 11.834]], "sites_fractional": [["O", 0.8076, 0.379, 0.7124], ["O", 0.4999, 0.933, 0.2967], ["O", 0.0796, 0.8303, 0.9573], ["Si", 0.1546, 0.6621, 0.1744], ["In", 0.749, 0.1709, 0.4441], ["O", 0.7856, 0.4891, 0.9021], ["O", 0.8209, 0.9056, 0.0411], ["Si", 0.3148, 0.628, 0.9866], ["In", 0.8719, 0.2377, 0.1469], ["O", 0.1985, 0.3142, 0.074], ["In", 0.9348, 0.4103, 0.8556], ["O", 0.2108, 0.6844, 0.0529], ["O", 0.8219, 0.2646, 0.3173], ["In", 0.1635, 0.8531, 0.3821], ["In", 0.9978, 0.6151, 0.5385], ["In", 0.4365, 0.2696, 0.8163], ["Si", 0.7908, 0.9227, 0.5287], ["O", 0.0678, 0.509, 0.3898], ["Si", 0.6073, 0.773, 0.8105], ["O", 0.1487, 0.6162, 0.6199], ["O", 0.4847, 0.7537, 0.7532], ["O", 0.9105, 0.6501, 0.6854], ["Si", 0.3201, 0.0461, 0.8207], ["Si", 0.8989, 0.7895, 0.3533], ["O", 0.2795, 0.5342, 0.4556], ["O", 0.9065, 0.8705, 0.2434], ["O", 0.7902, 0.8312, 0.4249], ["In", 0.3035, 0.138, 0.5093], ["O", 0.2981, 0.1572, 0.7419], ["O", 0.0941, 0.9049, 0.7424], ["O", 0.0393, 0.161, 0.739], ["O", 0.2177, 0.3724, 0.2984], ["O", 0.0184, 0.3926, 0.6916], ["O", 0.8907, 0.4695, 0.5167], ["O", 0.3638, 0.9504, 0.7306], ["Si", 0.491, 0.0418, 0.3811], ["Si", 0.2818, 0.0739, 0.2391], ["O", 0.5895, 0.3106, 0.9011], ["O", 0.6997, 0.7098, 0.7297], ["O", 0.8704, 0.0339, 0.4939], ["O", 0.6204, 0.7384, 0.9421], ["In", 0.534, 0.9858, 0.6576], ["O", 0.0415, 0.5848, 0.1517], ["O", 0.9125, 0.2553, 0.5379], ["O", 0.3761, 0.1159, 0.3349], ["O", 0.7005, 0.1149, 0.976], ["Si", 0.912, 0.5964, 0.1908], ["Si", 0.4524, 0.0827, 0.047], ["O", 0.3359, 0.083, 0.1143], ["O", 0.3033, 0.4927, 0.0066], ["Si", 0.2005, 0.4983, 0.3495], ["O", 0.0205, 0.3156, 0.2115], ["O", 0.2437, 0.952, 0.2719], ["O", 0.6674, 0.9702, 0.5504], ["O", 0.5998, 0.1168, 0.3743], ["In", 0.9264, 0.7729, 0.9927], ["In", 0.9312, 0.3911, 0.3583], ["O", 0.9337, 0.245, 0.9251], ["In", 0.7618, 0.9787, 0.8876], ["O", 0.6216, 0.9111, 0.7997], ["O", 0.5212, 0.1978, 0.0716], ["Si", 0.8311, 0.9595, 0.1676], ["O", 0.7028, 0.9656, 0.2152], ["O", 0.8457, 0.8595, 0.6351], ["O", 0.8984, 0.0746, 0.1678], ["O", 0.8844, 0.6599, 0.3094], ["O", 0.1637, 0.9913, 0.5142], ["O", 0.1808, 0.1659, 0.2436], ["O", 0.1587, 0.2243, 0.55], ["O", 0.5894, 0.7797, 0.1584], ["Si", 0.9478, 0.1363, 0.841], ["Si", 0.5801, 0.9118, 0.1878], ["Si", 0.5388, 0.2608, 0.6006], ["Si", 0.5589, 0.6912, 0.058], ["O", 0.5325, 0.1558, 0.697], ["O", 0.8537, 0.4729, 0.2048], ["In", 0.7359, 0.4876, 0.0674], ["Si", 0.4237, 0.6294, 0.7654], ["O", 0.8375, 0.0885, 0.7785], ["In", 0.6547, 0.4418, 0.7848], ["O", 0.4257, 0.2566, 0.5261], ["In", 0.1634, 0.2858, 0.7161], ["O", 0.8511, 0.8134, 0.8425], ["O", 0.0886, 0.4496, 0.9269], ["O", 0.2689, 0.7625, 0.5118], ["In", 0.0193, 0.107, 0.5665], ["Si", 0.2671, 0.6259, 0.5569], ["O", 0.268, 0.3404, 0.8533], ["Si", 0.8323, 0.7531, 0.7203], ["O", 0.5203, 0.367, 0.6903], ["O", 0.8462, 0.6519, 0.0837], ["O", 0.2381, 0.585, 0.2509], ["O", 0.1125, 0.7684, 0.2418], ["O", 0.5179, 0.548, 0.8174], ["O", 0.5241, 0.971, 0.0755], ["O", 0.0045, 0.7814, 0.4448], ["Si", 0.6383, 0.2295, 0.0031], ["O", 0.4349, 0.0055, 0.5053], ["O", 0.3156, 0.6471, 0.8501], ["O", 0.594, 0.5673, 0.0961], ["Si", 0.9019, 0.37, 0.6138], ["Si", 0.1558, 0.294, 0.2029], ["In", 0.226, 0.8769, 0.6401], ["O", 0.7248, 0.3089, 0.0782], ["O", 0.2202, 0.9977, 0.8972], ["O", 0.4204, 0.09, 0.909], ["Si", 0.0966, 0.9366, 0.8764], ["O", 0.6607, 0.2754, 0.5464], ["O", 0.0016, 0.0304, 0.9121], ["O", 0.4247, 0.6889, 0.0372], ["O", 0.3723, 0.6038, 0.641], ["Si", 0.2083, 0.4019, 0.9671]]}, "structure_after_r2scan": {"lattice_angstrom": [[11.512, -0.055, -0.077], [-0.055, 12.359, -0.045], [-0.077, -0.045, 11.579]], "sites_fractional": [["O", 0.8051, 0.3754, 0.7107], ["O", 0.4911, 0.9256, 0.2987], ["O", 0.074, 0.8551, 0.0054], ["Si", 0.1671, 0.6722, 0.1542], ["In", 0.7488, 0.1757, 0.4346], ["O", 0.7842, 0.4756, 0.9074], ["O", 0.8162, 0.9079, 0.0523], ["Si", 0.3157, 0.6279, 0.9598], ["In", 0.8739, 0.2196, 0.13], ["O", 0.2201, 0.3275, 0.0724], ["In", 0.934, 0.3977, 0.8598], ["O", 0.2008, 0.6762, 0.0189], ["O", 0.824, 0.2644, 0.3051], ["In", 0.1735, 0.8514, 0.3803], ["In", 0.9984, 0.6054, 0.5305], ["In", 0.4349, 0.2551, 0.8201], ["Si", 0.7929, 0.9301, 0.5352], ["O", 0.0593, 0.5191, 0.3709], ["Si", 0.6154, 0.7807, 0.8073], ["O", 0.1583, 0.5938, 0.6044], ["O", 0.4919, 0.7565, 0.7426], ["O", 0.9226, 0.6734, 0.6713], ["Si", 0.3153, 0.0429, 0.8302], ["Si", 0.8975, 0.7901, 0.3618], ["O", 0.2811, 0.5672, 0.4147], ["O", 0.9164, 0.8657, 0.2496], ["O", 0.7934, 0.8342, 0.4378], ["In", 0.2963, 0.118, 0.5216], ["O", 0.294, 0.1466, 0.7459], ["O", 0.0939, 0.8827, 0.7747], ["O", 0.0373, 0.1536, 0.7414], ["O", 0.2131, 0.3766, 0.304], ["O", 0.0195, 0.3795, 0.6928], ["O", 0.8967, 0.4566, 0.5121], ["O", 0.3592, 0.9474, 0.7438], ["Si", 0.4858, 0.031, 0.385], ["Si", 0.2643, 0.0747, 0.241], ["O", 0.586, 0.302, 0.9109], ["O", 0.7119, 0.7372, 0.7182], ["O", 0.8638, 0.0375, 0.486], ["O", 0.6287, 0.7358, 0.9376], ["In", 0.5321, 0.9859, 0.6693], ["O", 0.023, 0.6661, 0.1534], ["O", 0.9037, 0.247, 0.5398], ["O", 0.3647, 0.0977, 0.3421], ["O", 0.7223, 0.1302, 0.0039], ["Si", 0.8979, 0.6187, 0.1951], ["Si", 0.4551, 0.0752, 0.0571], ["O", 0.3358, 0.0591, 0.1228], ["O", 0.3159, 0.4985, 0.9811], ["Si", 0.1933, 0.505, 0.3258], ["O", 0.0208, 0.3184, 0.1912], ["O", 0.1801, 0.9823, 0.2812], ["O", 0.6643, 0.9625, 0.5611], ["O", 0.5962, 0.1054, 0.375], ["In", 0.9219, 0.7744, 0.0092], ["In", 0.9309, 0.3926, 0.3401], ["O", 0.9379, 0.2386, 0.9333], ["In", 0.762, 0.9863, 0.9037], ["O", 0.6199, 0.9148, 0.8151], ["O", 0.5209, 0.1888, 0.0857], ["Si", 0.8351, 0.9563, 0.1827], ["O", 0.7058, 0.9493, 0.2365], ["O", 0.8684, 0.8832, 0.6417], ["O", 0.8987, 0.0696, 0.1907], ["O", 0.8617, 0.668, 0.3194], ["O", 0.1615, 0.9843, 0.5333], ["O", 0.1883, 0.1816, 0.2302], ["O", 0.1526, 0.2133, 0.5444], ["O", 0.5828, 0.7791, 0.156], ["Si", 0.9441, 0.1335, 0.8444], ["Si", 0.5801, 0.9042, 0.1933], ["Si", 0.534, 0.2524, 0.6015], ["Si", 0.5587, 0.6923, 0.0516], ["O", 0.536, 0.1518, 0.7003], ["O", 0.8665, 0.491, 0.2016], ["In", 0.7292, 0.4879, 0.0735], ["Si", 0.4368, 0.6329, 0.7415], ["O", 0.824, 0.0936, 0.7857], ["In", 0.6507, 0.4318, 0.7855], ["O", 0.4131, 0.2417, 0.5326], ["In", 0.163, 0.2762, 0.7112], ["O", 0.8659, 0.82, 0.849], ["O", 0.0902, 0.4471, 0.9283], ["O", 0.2629, 0.766, 0.5206], ["In", 0.0131, 0.104, 0.5635], ["Si", 0.2725, 0.6304, 0.5385], ["O", 0.2694, 0.3338, 0.8485], ["Si", 0.8499, 0.7733, 0.718], ["O", 0.5142, 0.3542, 0.6944], ["O", 0.8192, 0.6583, 0.0863], ["O", 0.2054, 0.5527, 0.1974], ["O", 0.2155, 0.7598, 0.2416], ["O", 0.5336, 0.556, 0.7943], ["O", 0.5374, 0.9724, 0.0787], ["O", 0.0177, 0.7718, 0.435], ["Si", 0.6384, 0.2328, 0.02], ["O", 0.4328, 0.997, 0.5123], ["O", 0.32, 0.6451, 0.8208], ["O", 0.5855, 0.5716, 0.0912], ["Si", 0.9005, 0.3608, 0.6101], ["Si", 0.1614, 0.3036, 0.196], ["In", 0.2159, 0.8682, 0.656], ["O", 0.7216, 0.3179, 0.0928], ["O", 0.2136, 0.0073, 0.9133], ["O", 0.423, 0.0867, 0.9164], ["Si", 0.0913, 0.9378, 0.9023], ["O", 0.6536, 0.2723, 0.5387], ["O", 0.9904, 0.0304, 0.9189], ["O", 0.4218, 0.6942, 0.0187], ["O", 0.3903, 0.6077, 0.6112], ["Si", 0.2175, 0.4057, 0.9599]]}, "run_times": ["r²SCAN and HSE06 on the channel's crystal in our DFT code (8 atoms): 8 s on 16 vCPUs (Intel Xeon).", "melt, quench and vibrations of the glass with PET-MAD, 6 runs (112 atoms): 920 to 2,417 s each on 4 vCPUs (AMD EPYC, Intel Xeon).", "r²SCAN relaxation of the glass in our DFT code, 6 runs (112 atoms): 175 to 340 s each on 16 vCPUs (AMD EPYC, Intel Xeon).", "levels of the glass in our DFT code, once with HSE06 and twice with dielectric-dependent PBE0, 6 runs (112 atoms): 229 to 602 s each on 16 vCPUs (AMD EPYC, Intel Xeon).", "melt and quench of the insulator on the channel with PET-MAD, 10 runs (292 atoms): 1,297 to 2,616 s each on 16 vCPUs (AMD EPYC).", "r²SCAN relaxation of the stack in our DFT code, 10 runs (388 atoms): 229 to 1,146 s each on 16 vCPUs (AMD EPYC, Intel Xeon)."]}